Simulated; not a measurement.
{"formula": "Sr2Zn2Ge", "space_group": "C2/m", "property": "plasma frequency and Fermi velocity", "method": {"name": "r²SCAN", "program": "The DFT code and BoltzTraP2 26.3.1", "known_error": "In our tests on 28 metals, its plasma frequencies missed the measured ones by 13% in the median and were mostly too high, most of all in the magnets Fe and FeSn, at 1.7 and 2.6 times the measured."}, "notes": ["BoltzTraP2 interpolated the bands from 614 irreducible k-points. The sums over the Fermi surface are at 300 K, without spin–orbit coupling. The plasma frequency is Drude's, unscreened. All electrons are taken to have one mean free path λ, which isn't calculated. Correlations that make electrons heavier are left out."], "structure": {"cell": {"a": 11.699, "b": 4.366, "c": 11.765, "beta": 115.64}, "sites": [["Sr", "4i", 0.0998, 0, 0.3922], ["Sr", "4i", 0.2986, 0, 0.8642], ["Zn", "4i", 0.0347, 0, 0.9115], ["Zn", "4i", 0.3939, 0, 0.3862], ["Ge", "4i", 0.4301, 0, 0.1819]], "relaxed_in": "r²SCAN", "starting_structure": "a calculated one from the Alexandria database"}, "values": {"plasma_frequency_eV": 2.22, "rms_fermi_velocity_1e5_m_per_s": 3.79, "resistivity_times_mean_free_path_1e-16_ohm_m2": 40.6, "lowest_plasma_frequency_eV": 1.74, "highest_plasma_frequency_eV": 2.74, "resistivity_times_mean_free_path_along_best_axis_1e-16_ohm_m2": 28.3, "resistivity_times_mean_free_path_along_worst_axis_1e-16_ohm_m2": 62.6}, "ground_state": {"method": "r²SCAN", "program": "dft", "energy_above_hull_meV_per_atom": 57, "magnetic_order": "none"}, "notes_on_the_results": {"notes": ["The plasma frequency is 2.74 eV along b, 2.06 at 10° from a and 1.74 at 10° from the normal to the ab plane, with a root mean square of 2.22. On their own k-mesh, these sums have 0.36 states per eV and atom at the Fermi level.", "The resistivity times λ is 28.3 × 10⁻¹⁶ Ω m² along b, 44.3 at 8° from a and 62.6 at 8° from the normal to the ab plane, with a harmonic mean of 40.6."]}, "run_times": {"this_property": ["r²SCAN single point with band energies, 5 runs (10 atoms, 200 k-points): from 12 s (bands at 82 k-points) to 27 s (bands at 320 k-points) on 16 vCPUs (AMD EPYC), summing to 1.8 min.", "BoltzTraP2, band interpolation and Boltzmann transport, 3 runs (10 atoms, 5 bands): from 3 s (82 irreducible k-points) to 4 s (614 irreducible k-points) on 4 vCPUs (AMD EPYC), summing to 10 s.", "Together these used 30 vCPU-minutes."]}}